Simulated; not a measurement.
{"formula": "Zr3Co2Al5", "space_group": "P4/mbm", "property": "Bader charges", "method": {"name": "r²SCAN, with Bader's analysis of the density", "program": "our DFT code", "known_error": "In our tests on over 100 crystals, our DFT code's and VASP's mean charges of an element differed by 0.01 e in the median, and by about 0.3 e at most, in perchlorates, where our DFT code's match a calculation with all the electrons."}, "notes": ["Sites are numbered by element in the order of the structure's list, and are given only where an element's atoms differ by 0.05 e or more.", "A Bader charge is not an oxidation state: in a salt it's usually smaller, and in an alloy it also counts how the atoms share the space.", "Our own script averages the atoms' charges, and gives any maximum of the density on a bond between two like atoms of a non-metal or metalloid to those atoms.", "Electrons between the atoms, as in an electride, count as an atom's unless the density has a maximum there.", "The remaining notes are on the crystal's structure and ground state.", "r²SCAN puts the magnetic metals Cr, Fe and Co too low in energy beside many of their compounds, so one that has been made can seem unstable, most of all where that element is among its competing phases."], "caution": "The crystal's structure or ground state is in some doubt; see the notes after the results.", "structure": {"cell": {"a": 8.964, "c": 4.02}, "sites": [["Zr", "2a", 0, 0, 0], ["Zr", "4g", 0.1751, 0.6751, 0], ["Co", "4g", 0.3789, 0.8789, 0], ["Al", "2c", 0, 0.5, 0.5], ["Al", "8j", 0.0673, 0.2176, 0.5]], "relaxed_in": "r²SCAN", "starting_structure": "a guess, made by putting other elements into another crystal's structure, and relaxing or resizing it with learned potentials"}, "values": {"mean_charges_e": {"Zr": 1.17, "Co": -2.92, "Al": 0.47}, "charges_of_unlike_sites_e": {"Zr1": 0.81, "Zr2": 1.35, "Al1": 0.93, "Al2": 0.35}, "mean_basin_volumes_Å3": {"Zr": 15.9, "Co": 23.2, "Al": 13.4}}, "ground_state": {"method": "r²SCAN", "program": "our DFT code", "energy_above_hull_meV_per_atom": 10, "magnetic_order": "antiferromagnetic", "kind_of_order_is_decided_in_this_method": false}, "notes_on_the_results": {"notes": ["The remaining notes are on the crystal's structure and ground state.", "The magnetic order is undecided, since the lowest states are too close to rank with confidence. DFT often gives a metal weak moments that the real one lacks, so this one's may not be real."]}, "run_times": {"this_property": ["Our DFT code, r²SCAN single point with Bader charges (20 atoms, 256 k-points, spin-polarised): 78 s on 16 vCPUs (AMD EPYC)."]}}